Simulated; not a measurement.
{"formula": "KBi3O4Cl2", "space_group": "Amm2", "property": "band gap", "method": {"name": "HSE06, without phonons or spin–orbit coupling, but for the values that name the coupling", "program": "dft", "known_error": "In our tests on 56 compounds of Tl, Pb or Bi, HSE06 without spin–orbit coupling missed the measured gap by 0.5 eV on average, and was usually too wide."}, "notes": ["HSE06's band edges were sought on its k-mesh, at points where the ground state's bands lie at or near their edges, and where its own levels pointed to a narrower gap. So a place that symmetry doesn't fix is usually taken from those bands, and is only rough.", "The change that spin–orbit coupling makes to the gap is from HSE06 made self-consistent with it.", "In our tests on 16 gaps under 4 eV, HSE06 with the coupling was 0.2 eV narrower than measured on average, and it can be 1 eV narrower in an ionic crystal.", "Coordinates of k are in the reciprocal axes of the conventional cell."], "structure": {"cell": {"a": 5.561, "b": 5.552, "c": 12.744}, "sites": [["K", "2a", 0, 0, 0], ["Bi", "2a", 0, 0, 0.2806], ["Bi", "2b", 0.5, 0, 0.4537], ["Bi", "2b", 0.5, 0, 0.7787], ["O", "8f", 0.2607, 0.2393, 0.3641], ["Cl", "2a", 0, 0, 0.633], ["Cl", "2b", 0.5, 0, 0.1209]], "relaxed_in": "r²SCAN", "starting_structure": "a calculated one, made by putting other elements into a structure from the Materials Project or the Crystallography Open Database and relaxing it with the learned potential PET-OMat"}, "values": {"band_gap_eV": 3.55, "gap_type": "indirect", "valence_top_at": "near k = (0.37, 0.33, 1)", "conduction_bottom_at": "Γ", "least_direct_gap_eV": 3.7, "least_direct_gap_at": "Γ", "band_gap_with_spin_orbit_eV": 3.15, "least_direct_gap_with_spin_orbit_eV": 3.43}, "ground_state": {"method": "r²SCAN", "program": "dft", "energy_above_hull_meV_per_atom": 9, "band_gap_eV": 2.98, "band_gap_with_spin_orbit_eV": 2.58, "magnetic_order": "none"}, "notes_on_the_results": {"notes": ["The remaining notes are on the crystal's structure and ground state.", "The crystal lies 9 meV per atom above another structure of this formula, one built by analogy with a form of LiBi₃O₄Cl₂, in space group Cmcm."]}, "run_times": {"this_property": ["HSE06 single point with band energies, 2 runs (10 atoms, bands at 3 k-points): 12 s (3×3×3 k-mesh) and 14 s (48 k-points) on 16 vCPUs (Intel Xeon).", "HSE06+SOC single point with band energies (10 atoms, 3×3×3 k-mesh, bands at 3 k-points): 2.4 min on 16 vCPUs (Intel Xeon).", "Together these used 45 vCPU-minutes."]}}